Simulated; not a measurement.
{"formula": "Rb2HgF4", "space_group": "I4/mmm", "property": "Bader charges", "method": {"name": "r²SCAN, with Bader's analysis of the density", "program": "our DFT code", "known_error": "In our tests on over 100 crystals, our DFT code's and VASP's mean charges of an element differed by 0.01 e in the median, and by about 0.3 e at most, in perchlorates, where our DFT code's match a calculation with all the electrons."}, "notes": ["A Bader charge is not an oxidation state: in a salt it's usually smaller, and in an alloy it also counts how the atoms share the space.", "Our own script averages the atoms' charges, and gives any maximum of the density on a bond between two like atoms of a non-metal or metalloid to those atoms.", "The values leave out spin–orbit coupling.", "The remaining notes are on the crystal's structure and ground state.", "A real form can lie above another if it is made at high pressure or temperature. DFT can also misrank two forms, as r²SCAN puts rutile above anatase, and hcp Co above bcc.", "The gap of a halide in r²SCAN is typically 25 to 35% too narrow, by our tests.", "With spin–orbit coupling a gap in r²SCAN is usually too narrow, so it needn't be nearer the real one than the gap without."], "structure": {"cell": {"a": 4.582, "c": 13.748}, "sites": [["Rb", "4e", 0, 0, 0.3594], ["Hg", "2a", 0, 0, 0], ["F", "4c", 0, 0.5, 0], ["F", "4e", 0, 0, 0.1631]], "relaxed_in": "r²SCAN", "starting_structure": "a calculated one from the Materials Project"}, "values": {"mean_charges_e": {"Rb": 0.91, "Hg": 1.28, "F": -0.78}, "mean_basin_volumes_Å3": {"Rb": 27.1, "Hg": 17.2, "F": 17.1}}, "ground_state": {"method": "r²SCAN", "program": "our DFT code", "energy_above_hull_meV_per_atom": 6, "magnetic_order": "none"}, "notes_on_the_results": {"notes": ["The basins leave out 3% of the cell, where the density is under 0.001 electrons per bohr³.", "The remaining notes are on the crystal's structure and ground state.", "The crystal lies 6 meV per atom above another structure of this formula, one from our own calculations in space group Cmce."]}, "run_times": {"this_property": ["Our DFT code, r²SCAN single point with Bader charges (7 atoms, 256 k-points): 7 s on 4 vCPUs (AMD EPYC)."]}}